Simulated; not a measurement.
{"formula": "Cu2U3O8(CO3)2(OH)2·4H2O", "space_group": "P-1", "property": "magnetic ground state among collinear orders", "method": {"name": "r²SCAN+rVV10", "program": "dft", "known_error": "On insulators without a U in our tests, it told rightly whether a magnet has a net moment or is an antiferromagnet in 124 of 135, missed measured ordered moments by 0.4 μB on average, and gave an order to 9 of 22 that really have none."}, "notes": ["The moments are spins alone, and a site's is that within a sphere whose radius is about 0.4 of its atom's shortest bond.", "A label such as O2 counts that element's sites, in the structure's order.", "The values with spin–orbit coupling rest on a further run, with no atom moved and the spins started along c. All the others leave it out.", "Without a U, the gap in r²SCAN+rVV10 of a compound with moments on an open d shell can be several times too narrow.", "With spin–orbit coupling a gap in r²SCAN+rVV10 is usually too narrow, so it needn't be nearer the real one than the gap without."], "caution": "Some of these results are doubtful; see the notes after them.", "structure": {"cell": {"a": 6.905, "b": 7.709, "c": 7.724, "alpha": 89.93, "beta": 94.54, "gamma": 91.81}, "sites": [["Cu", "2i", 0.2641, 0.4939, 0.4967], ["U", "1a", 0, 0, 0], ["U", "2i", 0.4819, 0.8035, 0.862], ["H", "2i", 0.1658, 0.2211, 0.6685], ["H", "2i", 0.1841, 0.7728, 0.3199], ["H", "2i", 0.3247, 0.8218, 0.4871], ["H", "2i", 0.3672, 0.1848, 0.6013], ["H", "2i", 0.4721, 0.4599, 0.7583], ["C", "2i", 0.03, 0.3184, 0.2295], ["O", "2i", -0.0039, 0.8622, 0.1948], ["O", "2i", 0.0383, 0.4454, 0.3337], ["O", "2i", 0.1332, 0.7422, 0.8416], ["O", "2i", 0.1798, 0.239, 0.1859], ["O", "2i", 0.2503, 0.25, 0.5751], ["O", "2i", 0.2885, 0.7302, 0.4014], ["O", "2i", 0.3153, 0.9913, 0.0126], ["O", "2i", 0.4435, 0.9324, 0.6648], ["O", "2i", 0.4583, 0.5597, 0.68], ["O", "2i", 0.4833, 0.3268, 0.9456]], "relaxed_in": "r²SCAN+rVV10", "starting_structure": "a calculated one from the Materials Project"}, "values": {"magnetic_order": "ferromagnetic", "kind_of_order_is_decided_in_this_method": false, "net_moment_μB_per_formula_unit": 2.0, "magnetisation_T": 0.057, "site_moments_μB": {"Cu": 0.72, "O2": 0.05, "O9": 0.03}, "with_spin_orbit": {"sizes_of_spin_moments_μB": {"Cu": 0.72}, "net_spin_moment_μB_per_formula_unit": 2.0}, "without_it_on_the_same_k_points": {"sizes_of_spin_moments_μB": {"Cu": 0.72}, "net_spin_moment_μB_per_formula_unit": 2.0}, "list_of_orders": [{"order": "spins opposed in all of the Cu–Cu pairs at 3.25 Å, all at 7.71 Å and all at 7.72 Å", "energy_meV_per_magnetic_atom": -0.1}, {"order": "spins opposed in none of the Cu–Cu pairs at 3.25 Å, all at 7.71 Å and none at 7.72 Å", "energy_meV_per_magnetic_atom": 0.0}, {"order": "spins opposed in all of the Cu–Cu pairs at 3.25 Å, none at 7.71 Å and none at 7.72 Å", "energy_meV_per_magnetic_atom": 0.0}, {"order": "spins opposed in none of the Cu–Cu pairs at 3.25 Å, none at 7.71 Å and all at 7.72 Å", "energy_meV_per_magnetic_atom": 0.0}, {"order": "parallel spins", "energy_meV_per_magnetic_atom": 0}]}, "ground_state": {"method": "r²SCAN+rVV10", "program": "dft", "energy_above_hull_meV_per_atom": 4}, "notes_on_the_results": {"notes": ["By their coarse meshes of k-points, the list's energies can be several meV off.", "The lowest orders that were compared lie within 1 meV per magnetic atom of each other, so in this method the crystal would order only below about 10 K, if at all, unless other pairs of spins couple more strongly.", "The magnetic order is undecided, since the lowest states are too close to rank with confidence. One of them has opposed spins and no net moment, and the values are for another.", "No state is clearly lower than this one, of those found from 17 collinear starts. The list's distances and energies, per Cu, are from rougher runs with fewer k-points, on the structure relaxed from parallel spins. With the full k-points, and relaxed only where that promised a gain, the best other state lies 0.1 meV per Cu lower. That is so slight that parallel spins are shown by convention. The gap depends on the order: in r²SCAN+rVV10 and on the same k-points, another state, with opposed spins and no net moment, has a gap that is 0.08 eV wider. The list leaves out further states, from 0.0 up."]}}